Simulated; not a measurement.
{"formula": "NaPtIn5", "space_group": "P4/mmm", "property": "orbital make-up of the electronic states", "method": {"name": "r²SCAN, with Löwdin's projections of the states", "program": "our DFT code", "known_error": "In our tests on 61 crystals, our DFT code and VASP agreed within 0.05 eV on a centre and 1 point on a share nine times in ten, but another choice of orbitals often changes a share by 10 to 60% of itself, and typically moves a centre by 0.1 eV, or by 0.3 for an early metal's d and 0.7 for a metal's p."}, "notes": ["Our DFT code projects the states on free atoms' orbitals, made orthogonal by Löwdin's method, and our own script averages over energy, so counts and shares are approximate.", "A shell's centre is the mean energy of the middle 80% of its filled states, over all its element's atoms, and its marks are the means around their 10% and 90% points. Its count includes its share of the bonds, so a formally empty shell has one too.", "Energies are from the Fermi level, and states are counted down to −12 eV, or −17 for In 5s and In 5p. A shell may have gaps between its marks, so its centre is a mean and needn't be a level. Weight in a distant band can pull a mark far out, and the centre too.", "Densities of states are of both spins, and are converged to about 5%, except beside narrow peaks and in dips. Those at the Fermi level are averaged over about 0.1 eV, so beside a steep edge they take in its tail.", "The rest of the states lies in shells that aren't named, such as most elements' outer s, or in no orbital, as between the atoms. Most metals' empty p shells aren't projected on, so their neighbours' counts and shares take in part of that weight.", "These states are calculated without spin–orbit coupling, which would split In 5p and Pt 5d."], "structure": {"cell": {"a": 4.689, "c": 7.464}, "sites": [["Na", "1a", 0, 0, 0], ["Pt", "1b", 0, 0, 0.5], ["In", "1c", 0.5, 0.5, 0], ["In", "4i", 0, 0.5, 0.2941]], "relaxed_in": "r²SCAN", "starting_structure": "a calculated one from the Alexandria database"}, "values": {"filled_shells": {"Pt 5d": {"electrons_per_atom": 9.0, "centre_eV": -3.66, "lower_mark_eV": -5.1, "upper_mark_eV": -2.1}, "In 5s": {"electrons_per_atom": 1.2, "centre_eV": -5.46, "lower_mark_eV": -8.6, "upper_mark_eV": -1.3}, "In 5p": {"electrons_per_atom": 2.0, "centre_eV": -3.39, "lower_mark_eV": -7.5, "upper_mark_eV": -0.7}}, "states_at_the_fermi_level_per_eV_per_atom": 0.36, "mean_states_per_eV_per_atom_in_ranges_from_the_fermi_level": {"−1.5 to 0 eV": 0.35, "−0.3 to 0 eV": 0.35, "0 to 0.3 eV": 0.36, "0 to 1.5 eV": 0.39}, "shares_at_the_fermi_level_percent": {"In 5p": 66, "In 5s": 20, "Pt 5d": 9, "the rest": 5}, "states_at_the_fermi_level_per_eV_per_atom_of_its_element": {"Pt 5d": 0.23, "In 5s": 0.1, "In 5p": 0.33}}, "ground_state": {"method": "r²SCAN", "program": "our DFT code", "energy_above_hull_meV_per_atom": 33, "magnetic_order": "none"}, "notes_on_the_results": {"notes": ["Within 1.5 eV of the Fermi level the density of states, per eV and atom and averaged over about 0.1 eV, is highest (0.45) at +1.05 eV. Within 1.5 eV of the Fermi level it is lowest (0.29) at −0.60 eV."]}, "run_times": {"this_property": ["Our DFT code, r²SCAN single point with density of states (7 atoms, 320 k-points, 1,764-point k-mesh for the density of states): 60 s on 4 vCPUs (Intel Xeon)."]}}